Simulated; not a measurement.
{"formula": "BaCo2Si2O7", "space_group": "C2/c", "property": "magnetic ordering temperature, exchange couplings and magnons", "method": {"name": "r²SCAN+U (U = 2.3 eV on Co) fit to collinear orders' energies, with a classical Monte Carlo", "program": "The DFT code and UppASD 6.0.2", "known_error": "On oxides and fluorides with a U it was mostly too low, and came within a quarter of the measured ordering temperature for 7 of 9 in our first test but only 1 of 11 in a second, where it gave 0.1 to 2 times the measured one, and it was far too high for a ferromagnetic iodide."}, "notes": ["The couplings are from the energies of collinear orders, with the relaxed crystal held. 14 runs were made, in cells of up to 96 atoms. The k-meshes have 8 to 16 points.", "The Curie–Weiss temperature is much rougher than an ordering temperature, and can have the wrong sign where couplings compete.", "A coupling's neighbours are the number of such pairs that an atom of its first site has, on average.", "With the same couplings, quantum spins S would have mean-field and Curie–Weiss temperatures (S + 1)/S times as large as these classical ones.", "With a U the couplings and magnons may still be too strong. Classical spins order too low, which can hide that in the temperature.", "An element's sites are numbered as they come in the structure.", "The remaining notes are on the crystal's structure and ground state.", "In our tests on oxides, the gap in r²SCAN with a U missed measured ones by 0.5 eV on average, and was about as often too wide as too narrow.", "r²SCAN+U can choose the wrong magnetic order, or give one to a crystal that really has none."], "caution": "Some of these results are doubtful; see the notes after them.", "values": {"curie_temperature_K": 9.1, "mean_field_temperature_K": 29, "curie_weiss_temperature_K": -21, "model_keeps_the_order": true, "magnon_bandwidth_meV": 6.6, "mean_spins_with_what_they_induce_μB": {"Co1": 3.0, "Co2": 3.0, "Co3": 3.0}, "chief_couplings": [{"pair": "Co3–Co3", "distance_Å": 3.22, "neighbours": 1, "spins": "parallel", "J_meV": 0.23}, {"pair": "Co3–Co3", "distance_Å": 4.12, "neighbours": 1, "spins": "parallel", "J_meV": -0.11}, {"pair": "Co2–Co3", "distance_Å": 3.3, "neighbours": 2, "spins": "opposed", "J_meV": -2.24}, {"pair": "Co2–Co3", "distance_Å": 4.97, "neighbours": 2, "spins": "opposed", "J_meV": -0.35}, {"pair": "Co1–Co3", "distance_Å": 3.59, "neighbours": 2, "spins": "opposed", "J_meV": -3.67}, {"pair": "Co1–Co3", "distance_Å": 4.75, "neighbours": 2, "spins": "opposed", "J_meV": -0.2}, {"pair": "Co1–Co2", "distance_Å": 3.67, "neighbours": 2, "spins": "parallel", "J_meV": 0.85}]}, "structure": {"cell": {"a": 7.246, "b": 12.814, "c": 13.745, "beta": 90.22}, "sites": [["Ba", "8f", 0.1982, 0.0185, 0.1222], ["Co", "4e", 0, 0.229, 0.25], ["Co", "4e", 0, 0.7728, 0.25], ["Co", "8f", 0.0315, 0.2294, 0.5105], ["Si", "8f", 0.1765, 0.3938, 0.6186], ["Si", "8f", 0.2097, 0.3773, 0.134], ["O", "8f", 0.0043, 0.3185, 0.8668], ["O", "8f", 0.0726, 0.2786, 0.1156], ["O", "8f", 0.0879, 0.4867, 0.1221], ["O", "8f", 0.1238, 0.111, 0.9436], ["O", "8f", 0.1692, 0.1153, 0.2977], ["O", "8f", 0.219, 0.1357, 0.7544], ["O", "8f", 0.2494, 0.1357, 0.489]], "relaxed_in": "r²SCAN+U (U = 2.3 eV on Co)", "starting_structure": "a measured one from the Crystallography Open Database"}, "ground_state": {"method": "r²SCAN+U", "program": "dft", "energy_above_hull_meV_per_atom": 0, "magnetic_order": "ferrimagnetic"}, "notes_on_the_results": {"notes": ["They are fitted to E = −Σ J e·e over pairs of unit vectors, so a positive J favours parallel spins. There are 8 couplings, out to 5.8 Å, which take in those of longer bonds. Of the couplings, 1 is too small to tell from none, and taken as none. The fit has no separate term for 2 bonds within that reach. The fit misses the energies by 0.02 meV per spin, where those energies span 6.8 meV per spin.", "All of one atom's couplings add up to: Co1 +9.44, Co2 +6.88, Co3 +6.58 meV. In such a sum each counts as positive where it favours this order. In the model, parallel spins lie 6.5 meV per spin above this order, with the structure held.", "In the model this order is stable against every small turn, so no spiral, canting or other order lies lower.", "In one direction its order has next to no stiffness, since its layers or chains are hardly coupled or since couplings cancel, and a lone layer or chain of such spins never quite orders. So the Monte Carlo's figure is only an estimate: the temperature at which the order spreads across the finite sample that was simulated, or across one of its layers. Whether and where the real crystal orders would depend on its anisotropy and on quantum fluctuations, which are left out.", "The magnons are from linear spin-wave theory without anisotropy, and long waves travel at 2.2 km/s in the fastest direction. The long waves' speed in the slowest direction couldn't be settled.", "The remaining notes are on the crystal's structure and ground state.", "Its opposed Co moments are equal, as in an antiferromagnet, and it counts as ferrimagnetic only because no symmetry relates their sites."]}, "run_times": {"this_property": ["r²SCAN+U single point, 14 runs (spin-polarised): from 25 s (48 atoms, 16 k-points) to 90 s (96 atoms, 12 k-points) on 16 vCPUs (AMD EPYC), summing to 11 min.", "UppASD, classical Heisenberg Monte Carlo temperature scan with the model's ground state and spin waves (8 spins and 24 couplings per cell, supercells of some thousands of spins): 60 s on 16 vCPUs (Intel Xeon).", "Together these used 3.2 vCPU-hours."]}}